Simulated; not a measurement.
{"formula": "LaGaO3", "space_group": "I4/mcm", "property": "phonon spectrum", "method": {"name": "harmonic phonons by finite displacements in r²SCAN", "program": "Our DFT code for the forces and phonopy 4.13 for the interpolation, with our own scripts for the force constants and sums", "known_error": "In our tests of r²SCAN, 11 of 136 crystals with a measured structure had an imaginary mode, and in 7 crystals whose lowest mode was at 20i to 73i cm⁻¹, VASP's lay within 9 cm⁻¹ of it."}, "notes": ["The force constants are from frozen waves at 10 distinct wavevectors, on a superlattice that is at least 15 Å across.", "The LO–TO splitting is from Born charges and ε∞ found by perturbation theory in our DFT code with r²SCAN.", "The zone's boundary is listed only where a wave doubles the cell.", "The dispersion's lines are in the reciprocal axes of the conventional cell, and run from Γ up to the wave that doubles the primitive cell. At ζ = 0 the longitudinal modes have their shift for that direction.", "A negative frequency is an imaginary one.", "Wavevectors q are in the reciprocal axes of the conventional cell.", "The remaining notes are on the crystal's structure and ground state.", "The gap in r²SCAN is typically 20 to 30% too narrow, by our tests."], "caution": "Some of these results are doubtful; see the notes after them.", "structure": {"cell": {"a": 5.471, "c": 7.847}, "sites": [["La", "4b", 0, 0.5, 0.25], ["Ga", "4c", 0, 0, 0], ["O", "4a", 0, 0, 0.25], ["O", "8h", 0.1996, 0.6996, 0]], "relaxed_in": "r²SCAN", "starting_structure": "a calculated one from the Open Quantum Materials Database"}, "values": {"has_imaginary_modes": true, "most_imaginary_frequency_cm-1": -94, "most_imaginary_at": "Γ", "highest_frequency_cm-1": 731, "optical_frequencies_at_gamma_cm-1": [-94, -94, 139, 139, 140, 140, 149, 163, 250, 250, 266, 290, 291, 291, 299, 299, 302, 333, 412, 412, 418, 419, 438, 589, 589, 615, 731], "frequencies_at_zone_boundary_cm-1": {"q = (1/2, 1/2, 0)": [-33, 77, 96, 119, 123, 126, 157, 172, 172, 197, 238, 266, 272, 280, 298, 306, 309, 319, 327, 328, 381, 408, 427, 491, 504, 566, 574, 608, 632, 704], "q = (0, 0, 1)": [81, 85, 85, 90, 90, 167, 167, 170, 205, 222, 222, 245, 259, 265, 265, 303, 303, 326, 340, 340, 361, 361, 419, 496, 529, 589, 589, 598, 659, 681], "q = (1/2, 0, 1/2)": [85, 85, 106, 106, 107, 107, 164, 164, 177, 177, 241, 241, 247, 247, 275, 275, 299, 299, 361, 361, 372, 372, 494, 494, 522, 522, 534, 534, 705, 705]}, "dispersion_cm-1": {"(ζ, 0, 0)": {"ζ = 0": [-94, -94, 0, 0, 0, 139, 140, 140, 149, 163, 184, 250, 266, 272, 290, 291, 292, 299, 302, 333, 412, 412, 418, 419, 438, 496, 589, 615, 653, 731], "ζ = 1/2": [69, 78, 100, 105, 126, 127, 155, 179, 184, 185, 197, 228, 256, 269, 289, 305, 306, 310, 323, 335, 385, 386, 483, 486, 496, 522, 528, 607, 667, 715], "ζ = 1": [81, 85, 85, 90, 90, 167, 167, 170, 205, 222, 222, 245, 259, 265, 265, 303, 303, 326, 340, 340, 361, 361, 419, 496, 529, 589, 589, 598, 659, 681]}, "(ζ, ζ, 0)": {"ζ = 0": [-94, -94, 0, 0, 0, 139, 140, 140, 149, 163, 184, 250, 266, 272, 290, 291, 292, 299, 302, 333, 412, 412, 418, 419, 438, 496, 589, 615, 653, 731], "ζ = 1/4": [-69, 71, 78, 117, 121, 121, 137, 149, 167, 170, 205, 242, 266, 267, 296, 298, 299, 308, 322, 322, 399, 422, 423, 459, 494, 499, 581, 612, 643, 723], "ζ = 1/2": [-33, 77, 96, 119, 123, 126, 157, 172, 172, 197, 238, 266, 272, 280, 298, 306, 309, 319, 327, 328, 381, 408, 427, 491, 504, 566, 574, 608, 632, 704]}, "(0, 0, ζ)": {"ζ = 0": [-94, -94, 0, 0, 0, 139, 139, 140, 140, 149, 197, 250, 250, 266, 291, 291, 299, 299, 302, 333, 412, 412, 418, 419, 438, 529, 589, 589, 681, 731], "ζ = 1/2": [61, 61, 100, 100, 120, 131, 146, 146, 155, 155, 223, 255, 257, 257, 257, 301, 301, 313, 313, 321, 395, 395, 419, 472, 502, 528, 589, 589, 672, 718], "ζ = 1": [81, 85, 85, 90, 90, 167, 167, 170, 205, 222, 222, 245, 259, 265, 265, 303, 303, 326, 340, 340, 361, 361, 419, 496, 529, 589, 589, 598, 659, 681]}}, "density_of_states": {"bin_width_cm-1": 40, "percent_of_modes": [0, 3, 12, 8, 9, 6, 10, 11, 7, 5, 2, 3, 8, 4, 5, 1, 2, 4, 1], "percent_imaginary": 0.6}, "mean_frequency_cm-1": null, "zero_point_energy_meV_per_atom": null, "vibrational_entropy_J_per_K_mol_atoms": null, "isochoric_heat_capacity_J_per_K_mol_atoms": null}, "ground_state": {"method": "r²SCAN", "program": "our DFT code", "energy_above_hull_meV_per_atom": 6, "magnetic_order": "none"}, "notes_on_the_results": {"notes": ["There are imaginary modes at 3 of the 10 wavevectors that were calculated. The lowest calculated mode is 94i cm⁻¹ at Γ. It has 93% of its kinetic energy on O. O moves furthest. So the crystal would distort at 0 K, unless zero-point motion prevents it. Heat can make such a structure stable, which harmonic phonons can't show.", "The optical frequencies at Γ are without the shift of the longitudinal modes, which takes none above the highest.", "The sums over the modes don't count as values, since they need every mode to be real. With every imaginary mode, which is 0.6% of all, taken as a real one of the same size, the sums over the zone give a mean frequency of 313 cm⁻¹, a zero-point energy of 58.2 meV per atom, and at 298 K an entropy of 22.2 and a heat capacity of 20.1 J/(K·mol of atoms). The lowest gap in the spectrum runs from 615 to 632 cm⁻¹.", "The remaining notes are on the crystal's structure and ground state.", "The crystal lies 6 meV per atom above another structure of this formula, a measured one (COD 1526869) in space group Pnma."]}, "run_times": {"this_property": ["Our DFT code, r²SCAN single point, 26 runs: from 10 s (10 atoms, 128 k-points) to 40 s (20 atoms, 64 k-points) on 4 vCPUs (AMD EPYC), summing to 12 min.", "Our DFT code, r²SCAN single point, 30 runs (40 atoms, 32 k-points): 17 to 24 s each on 16 vCPUs (AMD EPYC), summing to 9.9 min.", "Our DFT code, r²SCAN DFPT permittivity and Born charges with their ground state (10 atoms, 75 k-points, further k-points of its own for the field's response): 15 s on 4 vCPUs (AMD EPYC).", "phonopy, phonon spectrum and thermal properties from given force constants (10 atoms): 5 s on 4 vCPUs (AMD EPYC).", "phonopy, phonon density of states from given force constants (10 atoms): 3 s on 4 vCPUs (AMD EPYC).", "phonopy, phonon dispersion from given force constants (10 atoms): 2 s on 4 vCPUs (AMD EPYC).", "Together these used 3.5 vCPU-hours."]}}